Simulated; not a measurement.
{"material": "amorphous Al₄₆Hf₂₈Si₂₀La₆ oxide", "family": "amorphous high-κ oxides", "design": {"base": "Al", "second": "Si", "second_percent": 20, "third": "Hf", "third_percent": 28, "fourth": "La", "fourth_percent": 6, "nitrogen": 0}, "nominal_atomic_percent": {"Al": 16.79, "Hf": 10.22, "La": 2.19, "O": 63.5, "Si": 7.3}, "method": "One cell of this glass, which learned potentials quenched from the melt and DFT then relaxed. One cell's values scatter about the glass's. Springs kept the hot anions from pairing. So fast a quench leaves more disorder than a real glass has, and the composition may really crystallise or unmix. VASP then calculated the cells in r²SCAN+rVV10 at one k-point, without spin. A cell counts as relaxed if no force is over 0.15 eV/Å. A learned potential proposes how the ions follow a strain or a field, and directions in which it slides are pinned. That can leave one cell's modulus a fifth too high. The moduli are Voigt's averages, an upper bound. Neighbours are counted within 1.32 times the cation's usual distance to its three nearest anions, and their means are over the cations. The mean bond length averages each kind of bond's median. The formation energy is from the elements' crystals and molecules, whose runs had their own cutoff and k-meshes, with no correction. The electrons' responses are plain r²SCAN's. The spectrum is of independent electrons on a finer mesh, with the empty bands raised by HSE06's shift. Tauc's line is fitted where α is 30,000 to 200,000 per cm, and no gap is given where it ends well below the cells' lowest transitions. The index is at 633 nm, from ε∞ in a finite field, with that spectrum's dispersion.", "check_against_measurements": {"summary": "Against measurements on dense films and bulk glasses of oxides and oxynitrides, this method's mean error, and its root-mean-square error in a change, were: density 1% low and 5% (45 cases); Young's modulus 18% low and 21% (29 cases); index 1% high and 3% (34 cases); dielectric constant κ 3% low and 37% (76 cases); Tauc gap 13% low and 23% (31 cases, and 1 with no value). Over amorphous materials of all sorts, they were 1% high and 2% for 50 bond lengths, and 1% high and 13% for 53 coordination numbers. No formation energy or thermal conductivity was compared.", "properties": {"density": {"bar": "met", "least_change_taken_as_resolved": "12%"}, "Young's modulus": {"bar": "missed, with an error in a change of 21% (23% among films), against a bar of 11% and 64% for predicting no change", "least_change_taken_as_resolved": "26%"}, "refractive index": {"bar": "missed, with an error in a change of 4.1% among films, against a bar of 3.5% and 19% for predicting no change", "least_change_taken_as_resolved": "7%"}, "dielectric constant κ": {"bar": "missed, with an error in a change of 37% (45% among films), against a bar of 15% and 90% for predicting no change", "least_change_taken_as_resolved": "57%"}, "Tauc gap": {"bar": "missed, with an error in a change of 23%, against a bar of 9% and 39% for predicting no change", "least_change_taken_as_resolved": "26%"}, "mean bond length": {"bar": "missed, with an error in a change of 2.7% among films, against a bar of 2% and 22% for predicting no change", "least_change_taken_as_resolved": "4%"}, "mean coordination number": {"bar": "missed, with an error in a change of 13% (15% among films), against a bar of 10% and 69% for predicting no change", "least_change_taken_as_resolved": "17%"}}}, "atoms_in_the_cell": {"Al": 16, "Hf": 10, "La": 2, "O": 61, "Si": 7}, "density_g_per_cm3": 4.904, "youngs_modulus_gpa": 111.394, "mean_coordination": 4.914, "mean_bond_length_angstrom": 1.945, "formation_energy_ev_per_atom": -3.327, "bulk_modulus_gpa": 90.542, "shear_modulus_gpa": 43.011, "failures": [], "structure_from_the_learned_potential": {"cubic_cell_side_angstrom": 10.746, "positions_angstrom": {"Al": [[0.977, 2.454, 9.973], [3.933, 9.732, 6.952], [10.527, 8.468, 3.202], [8.981, 2.851, 8.616], [2.356, 2.651, 4.633], [9.789, 10.662, 5.425], [6.955, 5.645, 2.239], [0.465, 6.677, 1.024], [10.634, 6.944, 6.615], [7.249, 8.362, 8.919], [0.2, 1.183, 2.93], [10.034, 5.404, 3.578], [6.535, 7.807, 0.925], [1.983, 10.129, 4.342], [5.229, 1.95, 5.465], [6.784, 10.425, 6.442]], "Hf": [[1.05, 10.03, 0.184], [3.335, 4.041, 9.07], [3.18, 8.177, 1.682], [3.912, 7.272, 9.555], [2.046, 1.088, 7.218], [5.527, 1.583, 8.793], [3.867, 1.097, 0.755], [2.402, 6.394, 4.042], [1.692, 4.122, 1.798], [5.281, 8.027, 4.255]], "La": [[8.25, 0.291, 0.054], [6.596, 5.097, 9.335]], "O": [[5.41, 0.388, 10.484], [9.923, 1.484, 4.51], [4.249, 5.431, 10.22], [9.309, 2.762, 6.882], [2.251, 4.342, 3.94], [4.154, 2.512, 10.12], [10.173, 4.108, 4.669], [0.463, 8.39, 1.565], [5.299, 9.429, 5.931], [7.453, 8.84, 10.635], [10.627, 8.5, 7.355], [9.368, 6.679, 5.485], [8.32, 6.935, 8.649], [3.543, 3.075, 1.959], [7.534, 0.141, 2.195], [10.412, 6.584, 10.281], [8.274, 5.727, 3.445], [1.587, 6.81, 6.006], [6.149, 1.361, 6.845], [6.189, 0.8, 4.515], [10.069, 9.848, 9.621], [1.063, 2.519, 5.876], [3.073, 5.833, 8.002], [1.9, 1.068, 3.718], [1.86, 1.195, 0.074], [5.311, 1.514, 2.269], [10.53, 0.139, 1.563], [2.521, 10.17, 5.977], [8.261, 10.052, 5.667], [5.761, 7.359, 8.833], [8.897, 4.52, 9.237], [10.093, 2.023, 9.673], [0.2, 9.841, 4.271], [4.108, 6.834, 3.054], [1.682, 3.989, 10.548], [7.132, 6.138, 0.569], [10.694, 0.264, 6.964], [4.807, 8.002, 0.536], [7.026, 9.921, 8.151], [0.488, 2.72, 2.222], [1.527, 10.338, 8.72], [3.472, 1.958, 5.833], [6.082, 4.154, 2.11], [3.958, 6.796, 5.527], [4.959, 3.243, 4.29], [7.404, 2.258, 9.256], [8.84, 8.277, 3.444], [1.901, 2.646, 8.443], [5.031, 3.57, 8.1], [6.855, 7.316, 5.177], [2.842, 10.145, 1.378], [3.909, 0.414, 7.972], [10.599, 5.225, 1.905], [2.546, 8.623, 3.666], [0.415, 6.856, 3.736], [6.475, 7.338, 2.635], [2.306, 8.158, 10.515], [5.231, 9.658, 2.998], [2.124, 6.281, 1.732], [10.633, 5.735, 7.82], [3.339, 8.238, 7.694]], "Si": [[8.251, 7.149, 4.432], [6.188, 0.244, 3.013], [0.064, 9.841, 8.161], [5.019, 3.13, 2.698], [9.624, 5.996, 9.031], [2.992, 6.903, 6.816], [10.206, 2.806, 5.558]]}}, "structure_relaxed_by_dft": {"cubic_cell_side_angstrom": 10.748, "positions_angstrom": {"Al": [[0.951, 2.463, 10.0], [3.939, 9.744, 6.964], [10.542, 8.514, 3.191], [8.992, 2.831, 8.6], [2.552, 2.68, 4.67], [9.808, 10.684, 5.413], [6.921, 5.633, 2.3], [0.455, 6.675, 1.036], [10.647, 6.938, 6.598], [7.292, 8.323, 8.947], [0.25, 1.188, 2.934], [10.036, 5.446, 3.622], [6.512, 7.746, 0.917], [2.021, 10.158, 4.339], [5.182, 1.877, 5.503], [6.832, 10.387, 6.512]], "Hf": [[1.047, 10.028, 0.176], [3.294, 4.046, 9.064], [3.165, 8.165, 1.66], [3.914, 7.268, 9.544], [2.022, 1.075, 7.257], [5.5, 1.596, 8.787], [3.851, 1.09, 0.71], [2.404, 6.414, 4.021], [1.64, 4.127, 1.811], [5.29, 8.072, 4.244]], "La": [[8.218, 0.276, 0.008], [6.586, 5.09, 9.254]], "O": [[5.459, 0.422, 10.484], [9.981, 1.499, 4.51], [4.232, 5.424, 10.206], [9.375, 2.757, 6.88], [2.229, 4.367, 3.913], [4.12, 2.503, 10.077], [10.2, 4.131, 4.681], [0.49, 8.387, 1.562], [5.325, 9.478, 5.943], [7.471, 8.771, 10.666], [10.603, 8.497, 7.321], [9.375, 6.672, 5.469], [8.342, 6.91, 8.646], [3.496, 3.09, 1.827], [7.558, 0.237, 2.164], [10.408, 6.55, 10.296], [8.272, 5.755, 3.457], [1.598, 6.819, 5.995], [6.15, 1.302, 6.855], [6.232, 0.969, 4.452], [10.054, 9.82, 9.617], [1.141, 2.531, 5.853], [3.102, 5.814, 7.961], [1.978, 1.102, 3.72], [1.849, 1.183, 0.041], [5.275, 1.533, 2.217], [10.576, 0.107, 1.595], [2.53, 10.164, 5.985], [8.264, 10.09, 5.638], [5.784, 7.354, 8.843], [8.898, 4.499, 9.216], [10.077, 1.996, 9.68], [0.235, 9.875, 4.268], [4.119, 6.871, 3.035], [1.659, 4.009, 10.549], [7.028, 6.04, 0.598], [10.692, 0.262, 6.968], [4.802, 8.001, 0.52], [7.124, 9.886, 8.192], [0.448, 2.697, 2.152], [1.518, 10.299, 8.718], [3.484, 1.901, 6.021], [6.029, 4.154, 2.408], [3.975, 6.82, 5.504], [4.49, 3.039, 4.258], [7.399, 2.254, 9.21], [8.857, 8.312, 3.453], [1.859, 2.65, 8.457], [5.026, 3.585, 8.094], [6.856, 7.349, 5.191], [2.86, 10.136, 1.332], [3.906, 0.364, 8.056], [10.579, 5.246, 1.938], [2.571, 8.65, 3.648], [0.422, 6.902, 3.736], [6.485, 7.355, 2.646], [2.298, 8.126, 10.496], [5.285, 9.722, 3.037], [2.11, 6.281, 1.751], [10.662, 5.737, 7.815], [3.363, 8.233, 7.686]], "Si": [[8.249, 7.182, 4.431], [6.215, 0.322, 2.99], [0.05, 9.823, 8.155], [4.885, 3.097, 2.684], [9.643, 5.967, 9.029], [3.008, 6.909, 6.797], [10.285, 2.82, 5.554]]}}, "run_times": ["melt and quench on the learned potential PET-MAD-S 1.6 (with VASP's single points, to correct its pressure), 6 runs (96 to 104 atoms): 9,882 to 11,354 s each on 4 vCPUs (AMD EPYC).", "r²SCAN+rVV10 relaxation in VASP, 6 runs (96 to 104 atoms): 275 to 551 s each on 16 vCPUs (AMD EPYC, Intel Xeon).", "r²SCAN response to a field in VASP, 4 runs (96 to 101 atoms): 1,489 to 2,055 s each on 16 vCPUs (AMD EPYC).", "r²SCAN+rVV10 force constants in VASP, 4 runs (96 to 101 atoms): 424 to 991 s each on 16 vCPUs (AMD EPYC, Intel Xeon).", "r²SCAN+rVV10 elastic constants in VASP, 6 runs (96 to 104 atoms): 784 to 2,797 s each on 16 vCPUs (AMD EPYC).", "HSE06 levels in VASP, 4 runs (96 to 101 atoms): 220 to 248 s each on 16 vCPUs (AMD EPYC).", "r²SCAN optical spectrum in VASP, 4 runs (96 to 101 atoms): 485 to 686 s each on 16 vCPUs (AMD EPYC)."]}